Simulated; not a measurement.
{"formula": "Cs3Pm3NpS8", "space_group": "R-3m", "property": "orbital make-up of the electronic states", "method": {"name": "r²SCAN+rVV10, with Löwdin's projections of the states", "program": "our DFT code", "known_error": "In our tests on 61 crystals, our DFT code and VASP agreed within 0.05 eV on a centre and 1 point on a share nine times in ten, but another choice of orbitals often changes a share by 10 to 60% of itself, and typically moves a centre by 0.1 eV, or by 0.3 for an early metal's d and 0.7 for a metal's p."}, "notes": ["Our DFT code projects the states on free atoms' orbitals, made orthogonal by Löwdin's method, and our own script averages over energy, so counts and shares are approximate.", "A shell's centre is the mean energy of the middle 80% of its filled states, over all its element's atoms, and its marks are the means around their 10% and 90% points. Its count includes its share of the bonds, so a formally empty shell has one too.", "Energies are from the valence-band top, and states are counted down to −12 eV, or −17 for Cs 5p, Pm 5d, Np 6d and S 3p. A shell may have gaps between its marks, so its centre is a mean and needn't be a level. Weight in a distant band can pull a mark far out, and the centre too.", "In reality the 5f states of Np are much changed by spin–orbit coupling and by correlation, which are left out, so their figures are only a rough guide.", "The shares of the highest filled and the lowest empty state are means over any states that are degenerate with them. Those within 0.3 eV can differ, since a flatter band nearby can outweigh that state.", "The rest of the states lies in shells that aren't named, such as most elements' outer s, or in no orbital, as between the atoms. Most metals' empty p shells aren't projected on, so their neighbours' counts and shares take in part of that weight.", "The empty d shell of Cs isn't projected on, so the other atoms' shares take in part of that weight.", "The d shells of Pm and Np are wide enough to take in part of the neighbours' states, so their weight in the filled states can be too high.", "These states are calculated without spin–orbit coupling, which would split Cs 5p.", "The remaining notes are on the crystal's structure and ground state.", "Pm is calculated as trivalent, with its 4f electrons held in the core, so their moment and levels are left out. Its PAW file is pslibrary's, regenerated with an added f projector that was set by agreement with VASP.", "A partly filled 5f shell has several states in r²SCAN, and a calculation can end in one that is up to 0.1 eV per atom above the lowest, with another gap and another ranking of the magnetic orders.", "The ground state's moments on neptunium are the spins alone, without the orbital moments that spin–orbit coupling brings. The real moments on neptunium, and their order, may be quite different, or they may vanish.", "r²SCAN puts the filled 5f levels of neptunium too high and the empty ones too low, so the real gap may be much wider than r²SCAN's.", "The ground state's values with spin–orbit coupling are our DFT code's without it, plus the changes that VASP finds in r²SCAN, since our DFT code can't add it with our PAW files that hold 4f electrons in the core.", "r²SCAN+rVV10 can choose the wrong magnetic order, or give one to a crystal that really has none."], "caution": "The crystal's structure or ground state is in some doubt; see the notes after the results.", "values": {"filled_shells": {"Cs 5p": {"electrons_per_atom": 6.0, "centre_eV": -8.26, "lower_mark_eV": -8.7, "upper_mark_eV": -8.0}, "Pm 5d": {"electrons_per_atom": 1.8, "centre_eV": null, "lower_mark_eV": null, "upper_mark_eV": -1.6}, "Np 6d": {"electrons_per_atom": 2.3, "centre_eV": null, "lower_mark_eV": null, "upper_mark_eV": -1.9}, "Np 5f": {"electrons_per_atom": 3.9, "centre_eV": -0.78, "lower_mark_eV": -1.9, "upper_mark_eV": -0.1}, "S 3p": {"electrons_per_atom": 4.8, "centre_eV": -1.91, "lower_mark_eV": -2.9, "upper_mark_eV": -1.0}}, "shares_within_0.3_eV_of_the_valence_band_top_percent": {"Np 5f": 67, "S 3p": 30, "Pm 5d": 1, "the rest": 2}, "shares_within_0.3_eV_of_the_conduction_band_bottom_percent": {"Np 5f": 82, "S 3p": 9, "Pm 5d": 6, "the rest": 2}, "shares_of_the_highest_filled_state_percent": {"Np 5f": 58, "S 3p": 40, "the rest": 2}, "shares_of_the_lowest_empty_state_percent": {"Np 5f": 81, "Pm 5d": 10, "S 3p": 7, "the rest": 2}}, "structure": {"cell": {"a": 8.23, "c": 24.507}, "sites": [["Cs", "9d", 0.5, 0, 0.5], ["Pm", "9e", 0.5, 0, 0], ["Np", "3a", 0, 0, 0], ["S", "6c", 0, 0, 0.2714], ["S", "18h", 0.1603, 0.8397, 0.0604]], "relaxed_in": "r²SCAN+rVV10", "starting_structure": "a calculated one from the Alexandria database"}, "ground_state": {"method": "r²SCAN+rVV10", "program": "our DFT code", "energy_above_hull_meV_per_atom": 17, "magnetic_order_without_4f_moments": "antiferromagnetic"}, "notes_on_the_results": {"notes": ["Part of Pm 5d lies far down, among the s bands, which pull its lower mark down to −11.2 eV, and can pull its centre too, which comes out at −3.12 eV, so neither is given as a value.", "Part of Np 6d lies far down, among the s bands, which pull its lower mark down to −11.8 eV, and can pull its centre too, which comes out at −4.02 eV, so neither is given as a value.", "The highest energy at which Cs 5p holds most of the states is −7.92 eV, and the next band begins 4.40 eV above that.", "The remaining notes are on the crystal's structure and ground state.", "The spins lie 8.2 Å or more apart and hardly couple, so they would be paramagnetic at all but the lowest temperatures.", "The ground state's band edges weren't searched for again with spin–orbit coupling, so its gap with that may be too wide."]}, "run_times": {"this_property": ["Our DFT code, r²SCAN+rVV10 single point with density of states (30 atoms, 3×3×3 k-mesh, 210-point k-mesh for the density of states, spin-polarised): 5.6 min on 16 vCPUs (Intel Xeon)."]}}